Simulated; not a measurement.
{"formula": "Ni5Cu2Sb", "space_group": "I4/mmm", "property": "plasma frequency and Fermi velocity", "method": {"name": "r²SCAN", "program": "The DFT code and BoltzTraP2 26.3.1", "known_error": "In our tests on 28 metals, its plasma frequencies missed the measured ones by 13% in the median and were mostly too high, most of all in the magnets Fe and FeSn, at 1.7 and 2.6 times the measured."}, "notes": ["BoltzTraP2 interpolated the bands from 212 irreducible k-points. The sums over the Fermi surface are at 300 K, without spin–orbit coupling. The plasma frequency is Drude's, unscreened. All electrons are taken to have one mean free path λ, which isn't calculated. Correlations that make electrons heavier are left out."], "structure": {"cell": {"a": 3.718, "c": 13.535}, "sites": [["Ni", "2a", 0, 0, 0], ["Ni", "8g", 0, 0.5, 0.1307], ["Cu", "4e", 0, 0, 0.2484], ["Sb", "2b", 0, 0, 0.5]], "relaxed_in": "r²SCAN", "starting_structure": "a calculated one from the Alexandria database"}, "values": {"plasma_frequency_eV": 3.8, "rms_fermi_velocity_1e5_m_per_s": 3.07, "resistivity_times_mean_free_path_1e-16_ohm_m2": 11.6, "lowest_plasma_frequency_eV": 3.65, "highest_plasma_frequency_eV": 4.09, "resistivity_times_mean_free_path_along_best_axis_1e-16_ohm_m2": 9.95, "resistivity_times_mean_free_path_along_worst_axis_1e-16_ohm_m2": 12.7}, "ground_state": {"method": "r²SCAN", "program": "dft", "energy_above_hull_meV_per_atom": 41, "magnetic_order": "none"}, "notes_on_the_results": {"notes": ["The plasma frequency is 3.65 eV in the ab plane and 4.09 along c, with a root mean square of 3.80. On their own k-mesh, these sums have 0.69 states per eV and atom at the Fermi level.", "The resistivity times λ is 12.7 × 10⁻¹⁶ Ω m² in the ab plane and 9.95 along c, with a harmonic mean of 11.6."]}, "run_times": {"this_property": ["r²SCAN single point with band energies, 2 runs (8 atoms, 512 k-points): 15 s (bands at 87 k-points) and 23 s (bands at 212 k-points) on 4 vCPUs (AMD EPYC).", "r²SCAN single point with band energies (8 atoms, 512 k-points, bands at 320 k-points): 12 s on 16 vCPUs (AMD EPYC).", "BoltzTraP2, band interpolation and Boltzmann transport, 2 runs (8 atoms, 6 bands): 7 s (87 irreducible k-points) and 7 s (212 irreducible k-points) on 4 vCPUs (AMD EPYC).", "Together these used 6.7 vCPU-minutes."]}}